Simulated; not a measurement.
{"material": "A stack of MoSe₂, WSe₂ and WSe₂, from the bottom, stacked as AbA BcB CaC", "series": ["A stack of MoSe₂, WSe₂ and WSe₂, from the bottom: the stacking changes"], "method": "Plane-wave PAW DFT in VASP, with static nuclei and a dipole correction, for a free-standing stack. It's relaxed in r²SCAN+rVV10 at 380 eV and 12×12 k-points, and again in each of rev-vdW-DF2, optB86b-vdW and LDA, on that method's own lattice. The layers are strained to one lattice, at which their tensions cancel, so there is no moiré. HSE06-D3(BJ) gives single points on the r²SCAN+rVV10 structures, at 350 eV and 9×9 k-points. Levels are generalised Kohn–Sham ones, on the mesh and the lines of symmetry, or for HSE06 on its mesh and at the main method's edges and valleys. Spin–orbit coupling is left out unless it's named, and starts with spin were tried in r²SCAN+rVV10. Each layer's type of structure is assumed, and it may never have been made in that form. The stacking is chosen, and keeps its threefold symmetry. It needn't be the lowest. The FFT grids are set by hand, so that compared runs share them, and VASP warns wherever one is under its accurate size.", "definitions": "A stacking's letters are its planes' sites from the bottom, with capitals for the anions and a space between layers. Two layers are parallel if the sites run the same way from the first plane of each to its second. The binding energy is against the layers alone on the same lattice, per area of one interface, and a spacing is between the facing planes of atoms. The potential's step is the electrostatic potential in the vacuum above less that below, and so is positive where the dipole points up. An electron's vacuum level is that much higher below than above. The polarisation is the dipole per area, which is ε₀ times the step. The moved electrons are those that cross the middle of a gap as the layers are put together.", "known_errors": ["Against measurements, r²SCAN+rVV10's mean absolute error, as a share of their mean, is 16% for the steps of BN's and four dichalcogenides' parallel stacks of 2 to 6 layers (chiefly Wang et al., arXiv:2108.07659, and Cao et al., arXiv:2407.20303; 14 values, mostly too low; 18% in changes between like cases, with 13 of 16 the right way; mark met); 0.3% for hexagonal layers' lattice constants, against their bulk crystals' (11 values, mostly too high; 2.2% in changes between like cases, with 53 of 53 the right way; mark met); 1.6% for the distances between layers' middles, against their bulk crystals' (13 values, mostly too high; 3.4% in changes between like cases, with 67 of 67 the right way; mark met). The marks are our own, and were set beforehand.", "r²SCAN+rVV10's steps are 10% off measured ones in bilayers and 20% in thicker stacks, for BN and dichalcogenides. It puts MoS₂'s above those of WS₂, MoSe₂ and WSe₂, where the one study of all four puts it lowest.", "The LDA has no long-range dispersion. Its binding energies in an early sample of bilayers differ from r²SCAN+rVV10's by 34% (144 cases, mostly below, and 50% at worst).", "Band edges and gaps weren't checked against measurements. These methods' gaps, HSE06's included, are usually under a free layer's quasiparticle gap."], "layers": [{"layer": "MoSe₂", "structure": "trigonal prismatic (H)", "r²SCAN+rVV10": {"own_lattice_constant_A": 3.302, "strain_percent": 0.02, "size_of_its_own_step_V": 0.0}}, {"layer": "WSe₂", "structure": "trigonal prismatic (H)", "r²SCAN+rVV10": {"own_lattice_constant_A": 3.303, "strain_percent": -0.01, "size_of_its_own_step_V": 0.0}}], "each_layer_against_the_one_below": ["parallel", "parallel"], "lattice_constant_A": {"r²SCAN+rVV10": 3.303, "rev-vdW-DF2": 3.297, "optB86b-vdW": 3.295, "LDA": 3.25}, "binding_energy_meV_per_A2": {"r²SCAN+rVV10": 21.56, "LDA": 12.54}, "spacings_from_the_bottom_A": {"r²SCAN+rVV10": [3.272, 3.282], "rev-vdW-DF2": [3.17, 3.184], "optB86b-vdW": [3.184, 3.198], "LDA": [3.065, 3.083]}, "potential's_step_mV": {"r²SCAN+rVV10": -60.2, "rev-vdW-DF2": -66.1, "optB86b-vdW": -61.6, "LDA": -87.9, "HSE06-D3(BJ)": -61.7}, "methods_agree_on_its_sign": "yes", "polarisation_pC_per_m": {"r²SCAN+rVV10": -0.533, "rev-vdW-DF2": -0.585, "optB86b-vdW": -0.545, "LDA": -0.778, "HSE06-D3(BJ)": -0.546}, "electrons_moved_up_across_each_gap_1e12_per_cm2": {"r²SCAN+rVV10": [0.3, 1.47]}, "gap_eV": {"r²SCAN+rVV10": 1.12, "rev-vdW-DF2": 1.042, "rev-vdW-DF2 with spin–orbit coupling": 0.892, "optB86b-vdW": 1.068, "LDA": 0.984, "HSE06": 1.49}, "valence_and_conduction_edges_against_the_vacuum_above_eV": {"r²SCAN+rVV10": [-5.182, -4.061], "rev-vdW-DF2": [-5.193, -4.151], "rev-vdW-DF2 with spin–orbit coupling": [-5.083, -4.191], "optB86b-vdW": [-5.156, -4.088], "LDA": [-5.184, -4.2], "HSE06": [-5.359, -3.869]}, "their_places": {"r²SCAN+rVV10": ["Γ, with 11%, 59% and 30% on the layers from the bottom", "K, with 100%, 0% and 0% on the layers from the bottom"], "rev-vdW-DF2 with spin–orbit coupling": ["K, with 0%, 1% and 99% on the layers from the bottom", "0.56 of the way from Γ to K, with 59%, 33% and 8% on the layers from the bottom"], "HSE06": ["Γ, with 11%, 59% and 30% on the layers from the bottom", "K, with 100%, 0% and 0% on the layers from the bottom"]}, "r²SCAN+rVV10_structure": {"cell_A": [[2.8604, -1.6514, 0.0], [2.8604, 1.6514, 0.0], [0.0, 0.0, 31.0]], "fractional_positions": {"Se": "0.0000 0.0000 0.2332; 0.0000 0.0000 0.3403; 0.3333 0.3333 0.4459; 0.3333 0.3333 0.5535; 0.6667 0.6667 0.6594; 0.6667 0.6667 0.7669", "Mo": "0.3333 0.3333 0.2867", "W": "0.6667 0.6667 0.4997; 0.0000 0.0000 0.7132"}}, "run_times": ["r²SCAN+rVV10 relaxation in VASP, 8 runs (3 atoms): 38 to 112 s each on 8 vCPUs (AMD EPYC).", "r²SCAN+rVV10 relaxation in VASP, 5 runs (3 to 9 atoms): 89 to 397 s each on 16 vCPUs (AMD EPYC, Intel Xeon).", "r²SCAN+rVV10 single point and bands in VASP (9 atoms): 334 s on 16 vCPUs (Intel Xeon).", "rev-vdW-DF2 relaxation in VASP, 11 runs (3 to 9 atoms): 27 to 257 s each on 8 vCPUs (AMD EPYC, Intel Xeon).", "rev-vdW-DF2 single point and bands in VASP (9 atoms): 176 s on 16 vCPUs (AMD EPYC).", "rev-vdW-DF2 single point and bands with spin–orbit coupling in VASP (9 atoms): 698 s on 32 vCPUs (AMD EPYC).", "optB86b-vdW relaxation in VASP, 11 runs (3 to 9 atoms): 34 to 345 s each on 8 vCPUs (AMD EPYC, Intel Xeon).", "optB86b-vdW single point and bands in VASP (9 atoms): 159 s on 16 vCPUs (AMD EPYC).", "LDA relaxation in VASP, 11 runs (3 to 9 atoms): 19 to 326 s each on 8 vCPUs (AMD EPYC).", "LDA single point and bands in VASP (9 atoms): 90 s on 16 vCPUs (AMD EPYC).", "r²SCAN+rVV10 single points with spin in VASP (9 atoms): 797 s on 16 vCPUs (AMD EPYC).", "r²SCAN+rVV10 single points of the layers, together and alone, in VASP (9 atoms): 287 s on 16 vCPUs (AMD EPYC).", "HSE06-D3(BJ) single point in VASP (9 atoms): 3,203 s on 32 vCPUs (Intel Xeon)."]}